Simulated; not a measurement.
{"formula": "AcAl2CrO6", "space_group": "C2/c", "property": "relaxed structure and formation energy", "method": {"name": "r²SCAN+U (U = 1 eV on Cr)", "program": "dft", "known_error": "On oxides and halides with a U in our tests, it missed measured formation enthalpies by 0.03 eV per atom and volumes by 1% on average."}, "notes": ["A learned potential took the relaxation's first steps, and DFT finished it. No distortion of lower symmetry was looked for, except any that an order of spins or orbitals brings, so the crystal may be unstable against one.", "The values with spin–orbit coupling rest on a further run, with no atom moved and the spins started along c. All the others leave it out.", "The hull is built from a list of measured and predicted phases of these elements, in the same method. Most of those were relaxed by a learned potential and then loosely by DFT, which in a few left the potential's cell as it was.", "The energies of the metals with a U, and of O₂, F₂ and Cl₂, each have a shift that is fitted to measured formation enthalpies.", "A label such as O1 counts that element's sites, in the structure's order.", "The formation energy is relative to fcc Al, Cr's fitted energy, fcc Ac and O₂'s fitted energy.", "Our list of phases has no other structure of this formula, so none was compared.", "Actinium has no stable isotope, so this crystal is radioactive.", "In our tests on oxides, the gap in r²SCAN with a U missed measured ones by 0.5 eV on average, and was about as often too wide as too narrow.", "r²SCAN+U can choose the wrong magnetic order, or give one to a crystal that really has none."], "caution": "Some of these results are doubtful; see the notes after them.", "structure": {"cell": {"a": 10.038, "b": 9.206, "c": 5.484, "beta": 105.75}, "sites": [["Al", "8f", 0.215, 0.0963, 0.3079], ["Cr", "4e", 0, 0.4141, 0.25], ["Ac", "4e", 0, 0.8128, 0.25], ["O", "8f", 0.1033, 0.42, 0.6215], ["O", "8f", 0.1358, 0.2637, 0.2043], ["O", "8f", 0.1477, 0.0156, 0.538]], "relaxed_in": "r²SCAN+U (U = 1 eV on Cr)", "before_relaxation": {"source": "a calculated one from the Alexandria database", "space_group": "C2/c", "cell": {"a": 10.159, "b": 9.272, "c": 5.548, "beta": 105.76}, "sites": [["Al", "8f", 0.2145, 0.0961, 0.3049], ["Cr", "4e", 0, 0.4134, 0.25], ["Ac", "4e", 0, 0.8138, 0.25], ["O", "8f", 0.104, 0.4179, 0.6227], ["O", "8f", 0.1345, 0.2625, 0.1972], ["O", "8f", 0.1476, 0.0172, 0.5368]]}}, "values": {"formation_energy_eV_per_atom": -3.253, "energy_above_hull_meV_per_atom": 44, "band_gap_eV": 3.12, "gap_is_direct": false, "least_direct_gap_eV": 3.18, "density_g_per_cm3": 5.84, "volume_Å3_per_atom": 12.19, "magnetic_order": "ferromagnetic", "kind_of_order_is_decided_in_this_method": false, "net_moment_μB_per_formula_unit": 3.0, "formation_energy_with_spin_orbit_eV_per_atom": -3.252, "band_gap_with_spin_orbit_eV": 3.11, "dimensions_of_bonding": 3, "is_polar": false, "nearest_neighbours_Å": {"Al–O": 1.75, "Cr–O": 2.01, "Ac–O": 2.56}, "neighbours": {"Al": "4 O at 1.75 to 1.78 Å [AlO₄ tetrahedron, angles 102 to 120°]", "Cr": "6 O (2 at 2.01, 2 at 2.02 and 2 at 2.07 Å) [CrO₆ octahedron, angles 79 to 99°]", "Ac": "8 O at 2.56 to 2.64 Å", "O1": "1 Al at 1.77 Å, 2 Cr at 2.02 and 2.07 Å and 1 Ac at 2.56 Å", "O2": "1 Al at 1.76 Å, 1 Cr at 2.01 Å (Al–O–Cr 146°) and 1 Ac at 2.59 Å", "O3": "2 Al at 1.75 and 1.78 Å (135° apart) and 2 Ac at 2.63 and 2.64 Å"}, "shortest_distances_of_other_pairs_Å": {"Cr–Cr": 3.17, "Al–Cr": 3.21, "Al–Al": 3.27, "Al–Ac": 3.34, "Cr–Ac": 3.45}, "lowest_mixture_of_other_formulas": [{"formula": "Al2O3", "space_group": "R-3c", "share_of_atoms": 0.5, "formation_energy_eV_per_atom": -3.397, "structure_is_from": "the Materials Project"}, {"formula": "AcCrO3", "space_group": "Pnma", "share_of_atoms": 0.5, "formation_energy_eV_per_atom": -3.197, "structure_is_by_analogy": true}], "energy_above_that_mixture_meV_per_atom": 44}, "notes_on_the_results": {"notes": ["Through its 4 O, Al shares edges with 2 Ac, and corners with 2 Al (Al–O–Al 135°), 3 Cr and 2 Ac. Through its 6 O, Cr shares edges with 2 Cr and 3 Ac, and corners with 6 Al. Through its 8 O, Ac shares edges with 4 Al, 3 Cr and 2 Ac, and corners with 4 Al.", "The magnetic order is undecided, since the lowest states are too close to rank with confidence.", "The gap depends on the order: in r²SCAN+U and on the same k-points, another state, with opposed spins and no net moment, has a gap that is 0.08 eV wider.", "Occupations of the d shells' natural orbitals, out of 1 for each spin, with U = 1 eV on Cr: Cr, majority 0.99, 0.98 × 2, 0.29 × 2 and minority 0.23, 0.22, 0.08 × 3.", "The band gap is indirect, from a point near k = (0.18, 0.43, 0.23) to a point near k = (0, 0, 0.43). Both edges of the gap belong to the majority spin. The least direct gap within one spin lies at a point near k = (0, 0.08, 0.38). Here k is in the reciprocal axes of the conventional cell."]}, "run_times": {"relaxation_and_ground_state": ["The learned potential PET-OMat, first guess at the structure, which DFT may not use (20 atoms): 7 s on 4 vCPUs (AMD EPYC).", "r²SCAN+U single point, 7 runs (20 atoms): from 20 s (40 k-points, light settings) to 70 s (40 k-points, spin-polarised) on 4 vCPUs (Intel Xeon), summing to 5.2 min.", "r²SCAN+U single point, 13 runs (spin-polarised): from 8 s (40 atoms, 20 k-points, light settings) to 2.0 min (40 atoms, 96 k-points) on 16 vCPUs, summing to 8.2 min.", "r²SCAN+U single point (80 atoms, 48 k-points, spin-polarised): 3.5 min on 32 vCPUs (Intel Xeon).", "r²SCAN+U relaxation (20 atoms, 40 k-points, spin-polarised, 10 steps): 82 s on 16 vCPUs (Intel Xeon).", "r²SCAN+U single point with band energies, 4 runs (20 atoms, spin-polarised): from 17 s (30 k-points, bands at 20 k-points) to 75 s (192 k-points, bands at 28 k-points) on 16 vCPUs (Intel Xeon), summing to 3.4 min.", "r²SCAN+U+SOC single point with band energies (20 atoms, 30 k-points, bands at 20 k-points): 96 s on 16 vCPUs (Intel Xeon).", "Together these used 6.1 vCPU-hours."]}}